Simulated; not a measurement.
{"formula": "Ca4InSnN2", "space_group": "Amm2", "property": "orbital make-up of the electronic states", "method": {"name": "r²SCAN, with Löwdin's projections of the states", "program": "our DFT code", "known_error": "In our tests on 61 crystals, our DFT code and VASP agreed within 0.05 eV on a centre and 1 point on a share nine times in ten, but another choice of orbitals often changes a share by 10 to 60% of itself, and typically moves a centre by 0.1 eV, or by 0.3 for an early metal's d and 0.7 for a metal's p."}, "notes": ["Our DFT code projects the states on free atoms' orbitals, made orthogonal by Löwdin's method, and our own script averages over energy, so counts and shares are approximate.", "A shell's centre is the mean energy of the middle 80% of its filled states, over all its element's atoms, and its marks are the means around their 10% and 90% points. Its count includes its share of the bonds, so a formally empty shell has one too.", "What a shell has below the lowest energy that is counted, as in the 2s bands of N, O and F, is left out, so its count can be short.", "Energies are from the Fermi level, and states are counted down to −12 eV, or −17 for In 5s and Sn 5s. A shell may have gaps between its marks, so its centre is a mean and needn't be a level. Weight in a distant band can pull a mark far out, and the centre too.", "Densities of states are of both spins, and are converged to about 5%, except beside narrow peaks and in dips. Those at the Fermi level are averaged over about 0.1 eV, so beside a steep edge they take in its tail.", "The rest of the states lies in shells that aren't named, such as most elements' outer s, or in no orbital, as between the atoms. Most metals' empty p shells aren't projected on, so their neighbours' counts and shares take in part of that weight.", "The empty d shell of Ca is projected on for the shares, and not for the counts.", "The d shell of Ca is wide enough to take in part of the neighbours' states, so its weight at the Fermi level can be too high.", "These states are calculated without spin–orbit coupling, which would split In 5p and Sn 5p."], "values": {"filled_shells": {"In 5s": {"electrons_per_atom": 1.4, "centre_eV": -5.26, "lower_mark_eV": -8.0, "upper_mark_eV": -2.1}, "In 5p": {"electrons_per_atom": 2.3, "centre_eV": -2.15, "lower_mark_eV": -6.6, "upper_mark_eV": -0.5}, "Sn 5s": {"electrons_per_atom": 1.6, "centre_eV": -7.15, "lower_mark_eV": -8.7, "upper_mark_eV": -3.4}, "Sn 5p": {"electrons_per_atom": 3.1, "centre_eV": -2.07, "lower_mark_eV": -5.1, "upper_mark_eV": -0.6}, "N 2p": {"electrons_per_atom": 4.8, "centre_eV": -1.37, "lower_mark_eV": -2.2, "upper_mark_eV": -0.9}}, "states_at_the_fermi_level_per_eV_per_atom": 0.2, "mean_states_per_eV_per_atom_in_ranges_from_the_fermi_level": {"−1.5 to 0 eV": 0.81, "−0.3 to 0 eV": 0.19, "0 to 0.3 eV": 0.17, "0 to 1.5 eV": 0.15}, "shares_at_the_fermi_level_percent": {"Sn 5p": 33, "In 5p": 21, "Ca 3d": 21, "N 2p": 15, "In 5s": 4, "Sn 5s": 2, "the rest": 4}, "states_at_the_fermi_level_per_eV_per_atom_of_its_element": {"Ca 3d": 0.083, "In 5s": 0.063, "In 5p": 0.33, "Sn 5s": 0.029, "Sn 5p": 0.52, "N 2p": 0.12}}, "structure": {"cell": {"a": 4.929, "b": 3.512, "c": 20.083}, "sites": [["Ca", "2a", 0, 0, 0], ["Ca", "2a", 0, 0, 0.161], ["Ca", "2b", 0.5, 0, 0.4016], ["Ca", "2b", 0.5, 0, 0.5625], ["In", "2a", 0, 0, 0.8234], ["Sn", "2b", 0.5, 0, 0.7413], ["N", "2a", 0, 0, 0.5822], ["N", "2b", 0.5, 0, 0.98]], "relaxed_in": "r²SCAN", "starting_structure": "a calculated one from the Open Quantum Materials Database"}, "ground_state": {"method": "r²SCAN", "program": "our DFT code", "energy_above_hull_meV_per_atom": 11, "magnetic_order": "none"}, "notes_on_the_results": {"notes": ["Within 1.5 eV of the Fermi level the density of states, per eV and atom and averaged over about 0.1 eV, is highest (1.92) at −1.15 eV. It stays above half of that from −1.38 to −0.83 eV. Within 1.5 eV of the Fermi level it is lowest (0.10) at +0.35 eV."]}, "run_times": {"this_property": ["Our DFT code, r²SCAN single point with density of states, 2 runs (8 atoms, 700 k-points, 4,693-point k-mesh for the density of states): 79 s to 2.2 min each on 16 vCPUs (AMD EPYC).", "Of these, the runs added for the analysis of the shells (methods run: r²SCAN) used 21 vCPU-minutes.", "Of these, the runs added for the analysis of the Fermi level (methods run: r²SCAN) used 35 vCPU-minutes.", "A calculation may also rest on runs that weren't added for it."]}}